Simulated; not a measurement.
{"formula": "Ba2SrAl2P4", "space_group": "C2/m", "property": "barrier to an ion's migration", "of": {"ion": "Ba", "charge": 2, "mechanism": "vacancy", "path": "the easiest"}, "method": {"name": "HSE06 in a supercell, on paths from nudged elastic bands in the learned potential PET-MAD", "program": "The DFT code, with UPET 0.3.1 and ASE 3.30 for the paths", "known_error": "In our tests on 21 barriers of charged defects in insulators, nearly all of them vacancies, HSE06 missed the measured one by 0.16 eV on average and was too low in 17, where r²SCAN missed by 0.13 eV."}, "notes": ["The barrier is the least energy, above the lowest form of one isolated vacancy, at which the hops that were found join into an endless path. The energy to make the vacancy, its binding to other defects, and zero-point motion are left out.", "The potential's own figures and the size corrections come from structures that the learned potential PET-MAD relaxed and DFT didn't. The potential was trained on r²SCAN, and has no notion of charge.", "Each energy has its own size correction, for the strain between the defect and its periodic copies, which the potential finds in a cell of 324 atoms. By a sum over point charges, the charge's interaction with its copies makes the barrier too high by about 0.9 eV divided by the static permittivity, which wasn't calculated.", "HSE06 samples the supercell's whole zone with a mesh of 4 k-points.", "The search follows a limited number of forms and hops, and can miss a lower path.", "Fixed settings of the search for hops, unless a run says otherwise: BFGS relaxes the defect's forms to 0.015 eV/Å or for 150 steps, whichever comes first. Each hop is first relaxed halfway along, in up to 5 of the roomiest ways past the atoms in between. Only hops that may bear on a barrier, and a few more, get a band, by one of those ways. Another way gets one only if its middle lies below that band's top, so a lower way can be missed. A band starts with 5 to 9 images between its ends, and has springs of 1 eV/Å² and the improved tangent. FIRE moves it to 0.3 eV/Å or for 25 steps, and then, with its top image climbing and looser limits for the others, to 0.04 eV/Å or for 80 steps. A band that passes a resting place is split there. A top image that hasn't settled is then moved on its own, by BFGS. A hop is given up if its ends relax to other places, if over 0.12 eV/Å is left on its top image, or if an atom jumps over 2.2 Å between images. In a larger cell BFGS relaxes each form and saddle to 0.01 eV/Å or for 110 steps, with a saddle kept from moving along its unstable mode, or along its band if none is found. It counts as lost there if its fastest atom's distance to one of its 4 nearest neighbours changes by over 0.3 Å. Any band still running 120 minutes into the search is stopped, and so is any relaxation at 180 minutes.", "Fixed settings of the denser bands in PET-MAD: up to 12 hops that still have no saddle, and may decide the easiest path or the barrier that was asked for, get such bands from two starts, and keep the lower. Those have 7 to 35 images between their ends, whatever number the run has set, and springs of 5 eV/Å². FIRE moves them whole for up to 250 steps, and only then do their top images climb, by BFGS. They are given up 220 minutes into the search, and in this potential the search's other two limits on time are 180 minutes longer than usual.", "Fixed settings of DFT's correction of a hop: it takes up to 10 quasi-Newton steps, which start from the potential's force constants and move no atom over 0.2 Å. They end once the next is predicted to change the energy by under 0.02 eV, or 0.06 after the last that is allowed, and that change is added. A saddle whose first forces reach 0.15 eV/Å (rms) is also tested by a step off it, if any step is left. HSE06 takes its own such steps after the semilocal functional's, from that one's geometry and force constants wherever it has settled the cell."], "caution": "The crystal's structure or ground state is in some doubt; see the notes after the results.", "structure": {"cell": {"a": 15.961, "b": 4.06, "c": 7.732, "beta": 111.05}, "sites": [["Ba", "4i", 0.1235, 0, 0.5438], ["Sr", "2a", 0, 0, 0], ["Al", "4i", 0.3275, 0, 0.0269], ["P", "4i", 0.2125, 0, 0.1707], ["P", "4i", 0.4684, 0, 0.2558]], "relaxed_in": "r²SCAN+rVV10", "starting_structure": "a calculated one from the Alexandria database"}, "values": {"barrier_eV": 0.74, "path_crosses_the_crystal": "along b", "hops_calculated_in_DFT": [{"between": "two Ba sites", "length_Å": 4.06, "direction": "along b", "saddle_above_the_lowest_form_eV": 0.74}], "neighbours_of_the_moving_ion": {"at_the_limiting_saddle": "3 P at 2.88 to 3.12 Å, 2 more P at 3.63 Å and 2 Al at 3.64 to 4.18 Å", "nearest_other_atom_there": "Ba at 3.96 Å", "nearest_P_there_had_they_not_moved": "2.68 to 3.11 Å", "nearest_P_when_it_is_on_its_lattice_site": "7 at 3.21 to 3.64 Å"}, "size_correction_in_the_barrier_eV": -0.16, "by_the_learned_potential_alone": {"barrier_eV": 0.76, "energies_along_the_limiting_hop_without_size_correction_eV": [0.0, 0.18, 0.5, 0.8, 0.92, 0.82, 0.54, 0.18, 0.0], "limiting_hop_bows_by_Å": 0.6}}, "ground_state": {"method": "r²SCAN+rVV10", "program": "dft", "energy_above_hull_meV_per_atom": 30, "magnetic_order": "none"}, "notes_on_the_results": {"notes": ["The supercell has 54 atoms and repeats every 10.8 Å, with the crystal's lattice held. The vacancy is made by removing Ba²⁺, against a uniform background charge, so no polaron goes with it. The lattice is r²SCAN+rVV10's, and HSE06's own could give another barrier. Nothing is added to HSE06 for the dispersion forces that the ground state's method has. The potential has no notion of charge, so its own energies may be those of another charge.", "For comparison, r²SCAN+rVV10 by the DFT code puts the limiting saddle 0.77 eV above the same form of the vacancy, with the same correction for the cell's size, where HSE06 has 0.74.", "On the vacancy and the saddle as r²SCAN+rVV10 had relaxed them, HSE06 found forces of 0.06 and 0.05 eV/Å (rms), for which the change from relaxing, under 0.02 eV, was only estimated.", "Of 4 candidate hops, the potential has a finished band for 3. With no correction for the cell's size, it has the limiting hop's top at 0.92 eV. The lowest hops that this calculation left to the potential are one of 3.75 Å in the ac plane, with its top at 1.14 eV; one of 4.78 Å, at 1.95 eV. Those with no finished band include one of 5.53 Å, whose roughly relaxed middle lies at 4.08 eV.", "In the supercell the potential has 0.92 eV for the saddle that limits its own easiest path, and on the same structures, with no atom moved, a second potential, PET-OMat, has 0.82 eV.", "The remaining notes are on the crystal's structure and ground state.", "At its size, the gap in r²SCAN+rVV10 is typically 20 to 40% too narrow, by our tests, and can be under half the real one."]}, "run_times": {"this_property": ["HSE06 single point, 3 runs: from 9 s (9 atoms, 36 k-points) to 79 s (53 atoms, 4 k-points, charged cell) on 16 vCPUs (Intel Xeon), summing to 2.6 min.", "r²SCAN+rVV10 single point (9 atoms, 36 k-points): 8 s on 4 vCPUs (Intel Xeon).", "r²SCAN+rVV10 single point, 6 runs (53 atoms, 4 k-points, charged cell): 12 to 19 s each on 16 vCPUs (Intel Xeon), summing to 93 s.", "The learned potential PET-MAD, relaxations and nudged elastic bands for a vacancy's hops, then single points of the smaller cell in PET-OMat (53 atoms, at least 3 paths, minima and saddles relaxed again with 323 atoms): 99 s on 16 vCPUs (Intel Xeon).", "The learned potential PET-MAD, finite-difference Hessian to precondition DFT's steps, 2 runs (53 atoms): 55 to 56 s each on 4 vCPUs (AMD EPYC).", "Together these used 1.7 vCPU-hours."]}}